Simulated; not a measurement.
{"formula": "BaAuGa3", "space_group": "Cmcm", "property": "Mössbauer parameters", "of": {"nucleus": "197Au"}, "method": {"name": "r²SCAN", "program": "dft", "known_error": "Those of linear gold(I) were 11 to 38% too small, and those of square-planar gold(III) up to 1.9 mm/s off, most of all where the measured one is near zero."}, "notes": ["Spin–orbit coupling is left out, which can move the gradients at and beside Au. In our tests it moved some heavy elements' by next to nothing, and Bi's in Bi₂Se₃ by over half.", "The line was fitted to shifts from −1.47 to +2.45 mm/s, so one outside that range may be further off."], "caution": "The crystal's structure or ground state is in some doubt; see the notes after the results.", "structure": {"cell": {"a": 6.553, "b": 10.876, "c": 6.295}, "sites": [["Ba", "4c", 0, 0.2374, 0.25], ["Au", "4c", 0, 0.888, 0.25], ["Ga", "4c", 0, 0.6419, 0.25], ["Ga", "8e", 0.274, 0, 0]], "relaxed_in": "r²SCAN", "starting_structure": "a guess, made by putting other elements into another crystal's structure, and relaxing or resizing it with learned potentials"}, "values": {"sites": {"Au": {"isomer_shift_mm_per_s": null, "quadrupole_splitting_mm_per_s": 1.61, "Vzz_1e21_V_per_m2": 15.1, "asymmetry": 0.16, "Vzz_axis": "along c"}}}, "ground_state": {"method": "r²SCAN", "program": "dft", "energy_above_hull_meV_per_atom": 0, "magnetic_order": "none"}, "notes_on_the_results": {"notes": ["The parameters are for atoms at rest. Velocities are for the γ ray of 77.3 keV. The splitting has the sign of eQVzz, for the ground level's tabulated quadrupole moment Q of +547 mb (Stone, IAEA, INDC(NDS)-0833, 2021).", "At Au the isomer shift comes out as +4.09 mm/s.", "By Löwdin's projections in the DFT code, Au's d orbitals hold 9.57 electrons, and dxy + dx²−y² − (dxz + dyz)/2 − dz² is 0.00, with z along the axis of Vzz. These counts move charge from anions to cations, so they compare only between sites with like neighbours, and to about 0.03 electron. A positive imbalance makes Vzz more positive, but uneven p orbitals, which aren't counted, often outweigh it.", "The isomer shift is against a source in Pt, from the density at the nucleus by a straight line that is fitted to the measured shifts of 12 sites. It misses those by nearly a fifth of their range, so the shift isn't given as a value.", "The remaining notes are on the crystal's structure and ground state.", "Learned potentials relaxed some other structures of this formula and put them higher, and DFT didn't calculate them, so one may still be lower."]}, "run_times": {"this_property": ["r²SCAN single point with electric field gradients (10 atoms, 1,792 k-points): 2.1 min on 4 vCPUs (Intel Xeon).", "r²SCAN single point with electric field gradients on a coarser k-mesh as a check (10 atoms, 900 k-points): 34 s on 4 vCPUs (Intel Xeon).", "r²SCAN single point (10 atoms, 384 k-points): 41 s on 4 vCPUs (AMD EPYC).", "Together these used 13 vCPU-minutes."]}}